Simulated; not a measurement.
{"formula": "TlBi2", "space_group": "P6/mmm", "property": "surface energy and work function", "of": {"face": "(1 0 -1 1)", "termination": "Bi, with Tl at 0.46 Å beneath it as cut"}, "method": {"name": "r²SCAN+rVV10 on a slab", "program": "dft", "known_error": "In our r²SCAN tests, work functions were 0.2 eV too low on average and up to 0.7 (37 faces of 16 crystals), and five elements' mean surface energies within 21% of measurement; compounds' are untested."}, "notes": ["The surface stress is rough: in our test on one face of a metal, it went from 0.8 to 1.9 N/m with the mesh and the thickness.", "The slab is bare and stoichiometric. A learned potential (PET-OMat) chose its cut and starting positions, from which r²SCAN+rVV10 relaxed it. A reconstruction may have been missed, and no other thickness was tried.", "The values leave out spin–orbit coupling."], "structure": {"cell": {"a": 5.666, "c": 3.369}, "sites": [["Tl", "1a", 0, 0, 0], ["Bi", "2d", "1/3", "2/3", 0.5]], "relaxed_in": "r²SCAN+rVV10", "starting_structure": "a calculated one from the Materials Project", "slab": {"atoms": 18, "thickness_A": 16.7, "surface_cell": {"a": 5.67, "b": 6.59, "gamma": 64.5}}}, "values": {"surface_energy_J_per_m2": 0.45, "work_function_eV": 3.92, "tensile_surface_stress_averaged_over_directions_N_per_m": 0.5, "outer_atoms_move_out_from_slab_middle_A": {"Bi": -0.12}}, "ground_state": {"method": "r²SCAN+rVV10", "program": "dft", "energy_above_hull_meV_per_atom": 18, "magnetic_order": "none"}, "notes_on_the_results": {"notes": ["The cut breaks 17.8 Tl–Bi (3.68 Å), 8.9 Bi–Bi (3.27 to 3.37 Å) and 3.0 Tl–Tl (3.37 Å) bonds per nm², for the two new faces together."]}, "run_times": {"this_property": ["The learned potential PET-OMat, first guess at the structure, which DFT may not use (3 atoms): 7 s on 4 vCPUs (AMD EPYC).", "The learned potential PET-OMat, screening and relaxations of candidate slabs, 4 runs (at most 112 atoms): from 29 s (1 face) to 2.1 min (11 faces) on 16 vCPUs (AMD EPYC), summing to 3.6 min.", "r²SCAN+rVV10 relaxation in a fixed cell, 5 runs (cell with vacuum): from 14 s (15 atoms, 49 k-points, 4 steps) to 62 s (30 atoms, 28 k-points, 7 steps) on 16 vCPUs (AMD EPYC), summing to 2.6 min.", "r²SCAN+rVV10 single point, 7 runs: from 12 s (15 atoms, 100 k-points, cell with vacuum) to 44 s (30 atoms, 60 k-points, cell with vacuum) on 16 vCPUs, summing to 2.4 min.", "r²SCAN+rVV10 single point, 3 runs (3 atoms): from 11 s (2,000 k-points) to 39 s (2,400 k-points) on 4 vCPUs (Intel Xeon), summing to 83 s.", "Together these used 2.4 vCPU-hours.", "These runs were for 5 cuts of its faces together."]}}